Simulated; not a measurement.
{"formula": "Cs3Rb2NpF9", "space_group": "P-3m1", "property": "magnetic ground state among collinear orders", "method": {"name": "r²SCAN+U (U = 1 eV on Np)", "program": "dft", "known_error": "Our tests don't give its error for the magnetic order of a compound of Np or Pu, and it can choose the wrong order, or give one to a crystal that really has none."}, "notes": ["The moments are spins alone, and a site's is that within a sphere whose radius is about 0.4 of its atom's shortest bond.", "The values with spin–orbit coupling rest on a further run, with no atom moved and the spins started along c. All the others leave it out. A small change in an actinide's spin doesn't show that the coupling matters little.", "The moments on neptunium are the spins alone, without the orbital moment, which opposes the spin and is usually as large or larger. The real moments on neptunium, and their order, may be quite different, or they may vanish.", "With spin–orbit coupling a gap in r²SCAN+U is usually too narrow, so it needn't be nearer the real one than the gap without."], "caution": "Some of these results are doubtful; see the notes after them.", "structure": {"cell": {"a": 7.086, "c": 8.773}, "sites": [["Cs", "1a", 0, 0, 0], ["Cs", "2d", "1/3", "2/3", 0.2292], ["Rb", "2d", "1/3", "2/3", 0.8045], ["Np", "1b", 0, 0, 0.5], ["F", "3e", 0.5, 0, 0], ["F", "6i", 0.1404, 0.8596, 0.6498]], "relaxed_in": "r²SCAN+U (U = 1 eV on Np)", "starting_structure": "a calculated one from the Alexandria database"}, "values": {"magnetic_order": "ferromagnetic", "kind_of_order_is_decided_in_this_method": false, "net_moment_μB_per_formula_unit": 3.0, "magnetisation_T": 0.092, "site_moments_μB": {"Np": 2.57}, "with_spin_orbit": {"sizes_of_spin_moments_μB": {"Np": 2.45}, "net_spin_moment_μB_per_formula_unit": 2.87}, "without_it_on_the_same_k_points": {"sizes_of_spin_moments_μB": {"Np": 2.57}, "net_spin_moment_μB_per_formula_unit": 3.0}, "list_of_orders": [{"order": "spins opposed in none of the Np–Np pairs at 7.09 Å and all at 8.77 Å", "energy_meV_per_magnetic_atom": 0.0}, {"order": "parallel spins", "energy_meV_per_magnetic_atom": 0}, {"order": "spins opposed in 2/3 of the Np–Np pairs at 7.09 Å and none at 8.77 Å", "energy_meV_per_magnetic_atom": 0.0}, {"order": "spins opposed in 2/3 of the Np–Np pairs at 7.09 Å and all at 8.77 Å", "energy_meV_per_magnetic_atom": 0.2}]}, "ground_state": {"method": "r²SCAN+U", "program": "dft", "energy_above_hull_meV_per_atom": 56}, "notes_on_the_results": {"notes": ["By their coarse meshes of k-points, the list's energies can be several meV off.", "The magnetic order is undecided, since the lowest states are too close to rank with confidence. One of them has opposed spins and no net moment, and the values are for another. The spins lie 7.1 Å or more apart and hardly couple, so they would be paramagnetic at all but the lowest temperatures.", "This is the lowest state found from five collinear starts. The list's distances and energies, per Np, are from rougher runs with fewer k-points, on the structure relaxed from parallel spins. With the full k-points, and relaxed only where that promised a gain, the best other state lies within 0.1 meV per Np of it. The list leaves out the state without moments, which lies at +2620.", "The electrons with a U may settle in several states, and this is the lowest that a search found in this cell. A run that starts from free atoms' orbitals, with high parallel spins, ends instead in another insulating state. That lies 14 meV per atom above the lowest state that a search of the orbitals finds, with both on a starting guess that a learned potential had relaxed and DFT hadn't."]}}